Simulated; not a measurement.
{"material": "V2B3", "space_group": "Cmcm (63)", "method": "Plane-wave PAW DFT in our DFT code, on a perfect, fully ordered crystal, which may really be disordered, or stable only at another pressure or temperature. The main method, r²SCAN, relaxed it at 0 K within its space group, and searched its primitive cell for a lower electronic or magnetic state. Its Fermi surface is in r²SCAN, PBEsol, LAK (the meta-GGA of Lebeda, Aschebrock and Kümmel) and HSE06, all from that structure and any moments, with no further search. Spin–orbit coupling is left out unless it's named. The interpolated bands were cut into sheets at a row of energies, for a thermal mean at 295 K, and Chambers's formula was summed over the electrons' semiclassical orbits on them, without magnetic breakdown. Except in any section on phonons, the scattering isn't calculated. Every state is assumed to have either the same mean free path λ or the same relaxation time, whose size then cancels from the weak-field Hall coefficient. In LAK and HSE06 the sheets are the program's coarser ones, since the run with the usual ones failed. The Hall tensors for assumed scattering in LAK and HSE06, at 295 K, and any bands' parts of them, come instead from further runs, in which our own code summed the weak-field limit of Chambers's formula over the sheets' triangles, with no orbits. Those sheets were cut at the usual accuracy.", "definitions": "The Hall tensor R is that of E = (R B) × J, and is negative for electrons. Its mean is a third of its trace. The Hall density is 1/|eR|, from that mean, and counts the carriers only for a single round pocket. ρλ is the resistivity times an equal path, and its mean is that of the mean conductivity. The Hall mobility is the size of the mean R over the mean resistivity, so in an anisotropic metal it mixes directions. It's left out where the anisotropy is extreme, or puts it above the mobility for every choice of axes. The ballistic conductance is per area of the named plane. x lies along a, y in the plane of a and b, and z at right angles to both.", "tests": "Our tests, as shares of a Hall tensor's largest component (or of 0.5e-10 m³/C, if that is more), for assumed scattering: in the main method, finer meshes and sheets moved about 4,000 metals' tensors at 0 K by a median 0.3%, about one in 100 by over 10%, and the worst by 56%. Our own sum over the triangles stands in for the orbits where the usual sheets failed, where ρλ differs over tenfold between directions, or where the tensors at 0 and 295 K lie very far apart. In PBEsol, VASP with BoltzTraP2 repeated 131 cells of up to 8 atoms within a median 2.5% for equal paths and 5% for equal times, though a tenth were over about 20% off, and the worst 73%. The finer settings moved the mean transverse magnetoresistance at 100 T nm by a median 0.3% of itself and up to 20%, where it's over 0.001%. HSE06's k-mesh is twice as coarse as the others', and neither it nor the phonons' meshes were tested.", "lab_check": "Our Hall coefficients missed their lab check, which was fixed beforehand for equal paths. In 15 nonmagnetic compounds at room temperature, two of them silicides and none an aluminide, the main method's differed from the measured ones by a median 59%, with one sign wrong, and 5 of 14 elements' signs were wrong too. For equal times the compounds' differed by 57%, with no sign wrong. With the phonons' own scattering they differed by 39%, with no sign wrong, in the 14 that gave a value. Most of the measurements are of films or were read off figures, and three doubtful ones were left out. Other studies of three of our worst misses, which we looked for only afterwards, differ from those used by up to tenfold and lie nearer to ours, so these figures may overstate our errors up to twofold.", "series": ["The B–V system: Hall coefficients"], "doubts": ["Some of these results are doubtful; see the notes after them."], "with_the_phonons'_scattering": "Its phonons weren't calculated, so its stability is unchecked too.", "Hall_coefficient_at_295_K_for_assumed_scattering_1e-10_m3_C": {"r²SCAN": {"equal_mean_free_paths": {"field along a": 0.191, "field along b": 0.729, "field along c": 1.49, "mean": 0.803}, "equal_relaxation_times": {"field along a": -0.658, "field along b": 0.06, "field along c": -0.865, "mean": -0.488}}, "PBEsol": {"equal_mean_free_paths": {"field along a": 0.09, "field along b": 0.69, "field along c": 1.0, "mean": 0.594}, "equal_relaxation_times": {"field along a": -0.802, "field along b": -0.043, "field along c": -1.11, "mean": -0.651}}, "LAK": {"equal_mean_free_paths": {"field along a": 0.12, "field along b": 0.734, "field along c": 1.52, "mean": 0.791}, "equal_relaxation_times": {"field along a": -0.625, "field along b": 0.052, "field along c": -0.897, "mean": -0.49}}, "HSE06": {"equal_mean_free_paths": {"field along a": 0.311, "field along b": 0.778, "field along c": 1.8, "mean": 0.964}, "equal_relaxation_times": {"field along a": -0.432, "field along b": 0.062, "field along c": -0.6, "mean": -0.323}}}, "its_mean_for_equal_paths": {"sign": "All 4 methods with a value have it positive, though they share that assumption.", "range_across_methods_1e-10_m3_C": 0.37, "as_percent_of_their_mean_size": 47.0, "equal_times_give_the_opposite_sign_in": ["r²SCAN", "PBEsol", "LAK", "HSE06"]}, "by_band_in_r²SCAN_for_equal_paths": {"about": "The bands near the Fermi level, upwards in energy, but for those with next to no part. Two that a screw axis sticks together on a face of the zone count as one.", "bands": [{"percent_of_the_conductivity": 5.0, "part_of_the_mean_Hall_coefficient_1e-10_m3_C": 0.195}, {"percent_of_the_conductivity": 90.6, "part_of_the_mean_Hall_coefficient_1e-10_m3_C": 1.44}, {"percent_of_the_conductivity": 4.4, "part_of_the_mean_Hall_coefficient_1e-10_m3_C": -0.832}]}, "magnetoresistance": {"about": "The rise of the resistivity in a field, in % and to no finer than 0.001, for equal paths. It depends only on the field times the path. A mean is over fields and currents along x, y and z. These values have no lab check.", "transverse_mean": {"r²SCAN": {"100 T nm": 2.1, "1000 T nm": 46.0}, "PBEsol": {"100 T nm": 2.0, "1000 T nm": 46.0}, "LAK": {"100 T nm": 2.0, "1000 T nm": 46.0}, "HSE06": {"100 T nm": 2.0, "1000 T nm": 47.0}}, "longitudinal_mean": {"r²SCAN": {"100 T nm": 1.2, "1000 T nm": 19.0}, "PBEsol": {"100 T nm": 1.1, "1000 T nm": 18.0}, "LAK": {"100 T nm": 1.2, "1000 T nm": 19.0}, "HSE06": {"100 T nm": 1.2, "1000 T nm": 19.0}}, "in_r²SCAN_at_100_T_nm": {"field along x": {"current along x": 1.1, "current along y": 2.7, "current along z": 1.2}, "field along y": {"current along x": 3.1, "current along y": 1.6, "current along z": 1.4}, "field along z": {"current along x": 1.7, "current along y": 2.4, "current along z": 0.76}}}, "Fermi_surface": {"r²SCAN": {"rho_lambda_1e-16_ohm_m2": {"along a": 10.3, "along b": 13.0, "along c": 8.15, "mean": 10.1}, "mean_speed_1e5_m_s": 4.38, "ballistic_conductance_1e15_S_m2": {"(001)": 0.86, "(100)": 0.75, "(010)": 0.612, "(110)": 0.747, "(101)": 0.768, "(011)": 0.855, "(111)": 0.767}}, "PBEsol": {"rho_lambda_1e-16_ohm_m2": {"along a": 10.6, "along b": 13.1, "along c": 7.9, "mean": 10.1}, "mean_speed_1e5_m_s": 4.26, "ballistic_conductance_1e15_S_m2": {"(001)": 0.879, "(100)": 0.74, "(010)": 0.612, "(110)": 0.737, "(101)": 0.775, "(011)": 0.874, "(111)": 0.774}}, "LAK": {"rho_lambda_1e-16_ohm_m2": {"along a": 10.3, "along b": 12.9, "along c": 8.14, "mean": 10.1}, "mean_speed_1e5_m_s": 4.42, "ballistic_conductance_1e15_S_m2": {"(001)": 0.861, "(100)": 0.752, "(010)": 0.616, "(110)": 0.749, "(101)": 0.77, "(011)": 0.857, "(111)": 0.768}}, "HSE06": {"rho_lambda_1e-16_ohm_m2": {"along a": 10.3, "along b": 13.1, "along c": 8.49, "mean": 10.3}, "mean_speed_1e5_m_s": 5.26, "ballistic_conductance_1e15_S_m2": {"(001)": 0.832, "(100)": 0.745, "(010)": 0.607, "(110)": 0.741, "(101)": 0.754, "(011)": 0.828, "(111)": 0.753}}}, "at_0_K": {"Hall_coefficient_1e-10_m3_C": {"r²SCAN": {"equal_mean_free_paths": {"field along a": 0.528, "field along b": 1.12, "field along c": 2.81, "mean": 1.49}, "equal_relaxation_times": {"field along a": -0.502, "field along b": 0.268, "field along c": -0.626, "mean": -0.286}}}, "largest_change_of_a_component_with_finer_meshes_and_sheets_in_r²SCAN": {"equal_mean_free_paths": {"1e-10_m3_C": 0.009, "percent_of_the_largest_component": 0.3}, "equal_relaxation_times": {"1e-10_m3_C": 0.001, "percent_of_the_largest_component": 0.2}}}, "copper_calculated_likewise": {"Hall_coefficient_at_295_K_1e-10_m3_C": {"with_the_phonons'_scattering": {"r²SCAN": -0.399, "PBEsol": -0.389, "RPBE": -0.477}, "equal_mean_free_paths": {"r²SCAN": -0.357, "PBEsol": -0.358, "LAK": -0.35, "HSE06": -0.375}, "equal_relaxation_times": {"r²SCAN": -0.452, "PBEsol": -0.453, "LAK": -0.444, "HSE06": -0.472}}, "transverse_magnetoresistance_at_100_T_nm_percent": {"r²SCAN": 0.027, "PBEsol": 0.027, "LAK": 0.027, "HSE06": 0.028}}, "structure_in_r²SCAN": {"conventional_cell": {"lengths_A": [3.0221, 18.3334, 2.9694], "angles_deg": [90.0, 90.0, 90.0]}, "primitive_vectors_A": [[1.5111, -9.1667, 0.0], [1.5111, 9.1667, 0.0], [0.0, 0.0, 2.9694]], "fractional_sites": [["V", 0.9294, 0.0706, 0.25], ["V", 0.0706, 0.9294, 0.75], ["V", 0.2051, 0.7949, 0.25], ["V", 0.7949, 0.2051, 0.75], ["B", 0.6177, 0.3823, 0.25], ["B", 0.3823, 0.6177, 0.75], ["B", 0.5236, 0.4764, 0.25], ["B", 0.4764, 0.5236, 0.75], ["B", 0.331, 0.669, 0.25], ["B", 0.669, 0.331, 0.75]]}, "notes_on_the_results": {"doubts": ["In HSE06 the program warned of a possible lower state, with a gap or unpaired spins, though true metals can get that warning too. None was searched for.", "The mean Hall coefficient's sign depends on the scattering: r²SCAN's for equal paths is the opposite of that for equal times, and so may be wrong."]}, "run_times": ["r²SCAN relaxation of the crystal, with a search for lower electronic states, in our DFT code (10 atoms): 405 s on 32 vCPUs (AMD EPYC 9755).", "r²SCAN Fermi sheets at 295 K, with their orbits in a magnetic field, in our DFT code (10 atoms): 294 s on 16 vCPUs (AMD EPYC).", "r²SCAN Fermi sheets at 0 K, with their orbits in a magnetic field, in our DFT code, 2 runs (10 atoms): 42 to 107 s each on 16 vCPUs (AMD EPYC).", "PBEsol Fermi sheets at 295 K, with their orbits in a magnetic field, in our DFT code (10 atoms): 197 s on 16 vCPUs (AMD EPYC).", "LAK Fermi sheets at 295 K, with their orbits in a magnetic field, in our DFT code, in which at least one calculation stopped for want of memory: 81 s on 16 vCPUs (AMD EPYC 9R45).", "LAK Fermi sheets at 295 K, with their orbits in a magnetic field, in our DFT code (10 atoms): 47 s on 16 vCPUs (AMD EPYC).", "HSE06 Fermi sheets at 295 K, with their orbits in a magnetic field, in our DFT code, in which at least one calculation stopped for want of memory: 264 s on 16 vCPUs (Intel Xeon).", "HSE06 Fermi sheets at 295 K, with their orbits in a magnetic field, in our DFT code (10 atoms): 136 s on 16 vCPUs (AMD EPYC 9755).", "LAK Fermi sheets at 295 K, for the sum over their triangles, in our DFT code (10 atoms): 351 s on 16 vCPUs (Intel Xeon 6975P-C).", "HSE06 Fermi sheets at 295 K, for the sum over their triangles, in our DFT code (10 atoms): 1,095 s on 16 vCPUs (AMD EPYC 9755)."]}